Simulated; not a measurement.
{"series": "Responses to fields and strains: AlN with n Mg on cation sites and n Zr on cation sites, in a cell of 48 formula units, with the dopants filling adjacent basal planes in turn, stress-free", "what_changes": "the number n", "about": "These values are gathered from the members' own records, and the series may have further members that aren't given here. A pair of members is compared in the methods that have both. The methods disagree on it if two put it in opposite orders, each by more than any stated margin, and it's otherwise too close to tell if one is within that margin. Signs are counted likewise. A percentage is null where the mean size is within the margin. Agreement between methods doesn't show that they're right.", "quantities": [{"quantity": "the wurtzite phase's static permittivity along c", "methods_and_checks": ["DFT, for one domain at 0 K, from structures that the learned potential PET-MAD proposed. Each functional has its own relaxations. Against measurements, the static permittivity of stress-free cells in r²SCAN+rVV10 had errors of −35 to +15% (9 values) in AlN and its alloys."], "members": [{"member": "n = 0 (Al48N48)", "r²SCAN+rVV10": 9.15, "r²SCAN": 9.17, "PBEsol": 9.79, "LDA": 9.53, "HSE06": 9.15}, {"member": "n = 6 (Al36Mg6Zr6N48)", "r²SCAN+rVV10": 10.06, "r²SCAN": 10.08, "PBEsol": 10.82, "LDA": 10.57, "HSE06": 9.98}, {"member": "n = 12 (Al24Mg12Zr12N48)", "r²SCAN+rVV10": 11.21, "r²SCAN": 11.23, "PBEsol": 12.05, "LDA": 11.81, "HSE06": 11.11}], "agreement": {"margin": 0.05, "all methods": {"on_each_member's_sign": {"agree": 3, "disagree": 0}, "on_each_pair's_order": {"agree": 3, "disagree": 0}}, "r²SCAN against r²SCAN+rVV10": {"on_each_member's_sign": {"agree": 3, "disagree": 0}, "on_each_pair's_order": {"agree": 3, "disagree": 0}, "mean_difference": 0.02, "mean_absolute_difference_as_percent_of_the_mean_size": 0.2, "mean_absolute_difference_in_changes_between_members_as_percent_of_their_mean_size": 0.0}, "PBEsol against r²SCAN+rVV10": {"on_each_member's_sign": {"agree": 3, "disagree": 0}, "on_each_pair's_order": {"agree": 3, "disagree": 0}, "mean_difference": 0.747, "mean_absolute_difference_as_percent_of_the_mean_size": 7.4, "mean_absolute_difference_in_changes_between_members_as_percent_of_their_mean_size": 9.7}, "LDA against r²SCAN+rVV10": {"on_each_member's_sign": {"agree": 3, "disagree": 0}, "on_each_pair's_order": {"agree": 3, "disagree": 0}, "mean_difference": 0.497, "mean_absolute_difference_as_percent_of_the_mean_size": 4.9, "mean_absolute_difference_in_changes_between_members_as_percent_of_their_mean_size": 10.7}, "HSE06 against r²SCAN+rVV10": {"on_each_member's_sign": {"agree": 3, "disagree": 0}, "on_each_pair's_order": {"agree": 3, "disagree": 0}, "mean_difference": -0.06, "mean_absolute_difference_as_percent_of_the_mean_size": 0.6, "mean_absolute_difference_in_changes_between_members_as_percent_of_their_mean_size": 4.9}}}, {"quantity": "the wurtzite phase's e33, in C/m²", "methods_and_checks": ["DFT, for one domain at 0 K, from structures that the learned potential PET-MAD proposed. Each functional has its own relaxations. Against measurements, the constants e of stress-free cells in r²SCAN+rVV10 had errors of −13 to +24% (14 values) in AlN and its alloys."], "members": [{"member": "n = 0 (Al48N48)", "r²SCAN+rVV10": 1.51, "r²SCAN": 1.46, "PBEsol": 1.59, "LDA": 1.64, "HSE06": 1.53}, {"member": "n = 6 (Al36Mg6Zr6N48)", "r²SCAN+rVV10": 1.32, "r²SCAN": 1.27, "PBEsol": 1.4, "LDA": 1.46, "HSE06": 1.34}, {"member": "n = 12 (Al24Mg12Zr12N48)", "r²SCAN+rVV10": 1.54, "r²SCAN": 1.47, "PBEsol": 1.62, "LDA": 1.71, "HSE06": 1.56}], "agreement": {"margin": 0.015, "all methods": {"on_each_member's_sign": {"agree": 3, "disagree": 0}, "on_each_pair's_order": {"agree": 2, "disagree": 0, "too_close_to_tell": 1}}, "r²SCAN against r²SCAN+rVV10": {"on_each_member's_sign": {"agree": 3, "disagree": 0}, "on_each_pair's_order": {"agree": 2, "disagree": 0, "too_close_to_tell": 1}, "mean_difference": -0.0567, "mean_absolute_difference_as_percent_of_the_mean_size": 3.9, "mean_absolute_difference_in_changes_between_members_as_percent_of_their_mean_size": 9.1}, "PBEsol against r²SCAN+rVV10": {"on_each_member's_sign": {"agree": 3, "disagree": 0}, "on_each_pair's_order": {"agree": 3, "disagree": 0}, "mean_difference": 0.08, "mean_absolute_difference_as_percent_of_the_mean_size": 5.5, "mean_absolute_difference_in_changes_between_members_as_percent_of_their_mean_size": 0.0}, "LDA against r²SCAN+rVV10": {"on_each_member's_sign": {"agree": 3, "disagree": 0}, "on_each_pair's_order": {"agree": 3, "disagree": 0}, "mean_difference": 0.147, "mean_absolute_difference_as_percent_of_the_mean_size": 10.1, "mean_absolute_difference_in_changes_between_members_as_percent_of_their_mean_size": 18.2}, "HSE06 against r²SCAN+rVV10": {"on_each_member's_sign": {"agree": 3, "disagree": 0}, "on_each_pair's_order": {"agree": 3, "disagree": 0}, "mean_difference": 0.02, "mean_absolute_difference_as_percent_of_the_mean_size": 1.4, "mean_absolute_difference_in_changes_between_members_as_percent_of_their_mean_size": 0.0}}}, {"quantity": "the wurtzite phase's d33 with its plane clamped, in pm/V", "methods_and_checks": ["DFT, for one domain at 0 K, from structures that the learned potential PET-MAD proposed. Each functional has its own relaxations. Against measurements, the constants d of stress-free cells in r²SCAN+rVV10 had errors of −22 to +28% (9 values) in AlN and its alloys."], "members": [{"member": "n = 0 (Al48N48)", "r²SCAN+rVV10": 3.92, "r²SCAN": 3.81, "PBEsol": 4.48, "LDA": 4.43, "HSE06": 4.02}, {"member": "n = 6 (Al36Mg6Zr6N48)", "r²SCAN+rVV10": 4.18, "r²SCAN": 4.02, "PBEsol": 4.79, "LDA": 4.8, "HSE06": 4.28}, {"member": "n = 12 (Al24Mg12Zr12N48)", "r²SCAN+rVV10": 6.57, "r²SCAN": 6.23, "PBEsol": 7.53, "LDA": 7.68, "HSE06": 6.75}], "agreement": {"margin": 0.05, "all methods": {"on_each_member's_sign": {"agree": 3, "disagree": 0}, "on_each_pair's_order": {"agree": 3, "disagree": 0}}, "r²SCAN against r²SCAN+rVV10": {"on_each_member's_sign": {"agree": 3, "disagree": 0}, "on_each_pair's_order": {"agree": 3, "disagree": 0}, "mean_difference": -0.203, "mean_absolute_difference_as_percent_of_the_mean_size": 4.2, "mean_absolute_difference_in_changes_between_members_as_percent_of_their_mean_size": 8.7}, "PBEsol against r²SCAN+rVV10": {"on_each_member's_sign": {"agree": 3, "disagree": 0}, "on_each_pair's_order": {"agree": 3, "disagree": 0}, "mean_difference": 0.71, "mean_absolute_difference_as_percent_of_the_mean_size": 14.5, "mean_absolute_difference_in_changes_between_members_as_percent_of_their_mean_size": 15.1}, "LDA against r²SCAN+rVV10": {"on_each_member's_sign": {"agree": 3, "disagree": 0}, "on_each_pair's_order": {"agree": 3, "disagree": 0}, "mean_difference": 0.747, "mean_absolute_difference_as_percent_of_the_mean_size": 15.3, "mean_absolute_difference_in_changes_between_members_as_percent_of_their_mean_size": 22.6}, "HSE06 against r²SCAN+rVV10": {"on_each_member's_sign": {"agree": 3, "disagree": 0}, "on_each_pair's_order": {"agree": 3, "disagree": 0}, "mean_difference": 0.127, "mean_absolute_difference_as_percent_of_the_mean_size": 2.6, "mean_absolute_difference_in_changes_between_members_as_percent_of_their_mean_size": 3.0}}}, {"quantity": "the wurtzite phase's thickness coupling kt², in %", "methods_and_checks": ["DFT, for one domain at 0 K, from structures that the learned potential PET-MAD proposed. Each functional has its own relaxations. Against measurements, the coupling of stress-free cells in r²SCAN+rVV10 had errors of −4 to +94% (7 values) in AlN and its alloys."], "members": [{"member": "n = 0 (Al48N48)", "r²SCAN+rVV10": 6.8, "r²SCAN": 6.4, "PBEsol": 7.6, "LDA": 7.9, "HSE06": 7.1}, {"member": "n = 6 (Al36Mg6Zr6N48)", "r²SCAN+rVV10": 5.8, "r²SCAN": 5.4, "PBEsol": 6.5, "LDA": 7.0, "HSE06": 6.1}, {"member": "n = 12 (Al24Mg12Zr12N48)", "r²SCAN+rVV10": 9.3, "r²SCAN": 8.4, "PBEsol": 10.2, "LDA": 11.2, "HSE06": 9.7}], "agreement": {"margin": 0.15, "all methods": {"on_each_member's_sign": {"agree": 3, "disagree": 0}, "on_each_pair's_order": {"agree": 3, "disagree": 0}}, "r²SCAN against r²SCAN+rVV10": {"on_each_member's_sign": {"agree": 3, "disagree": 0}, "on_each_pair's_order": {"agree": 3, "disagree": 0}, "mean_difference": -0.567, "mean_absolute_difference_as_percent_of_the_mean_size": 7.8, "mean_absolute_difference_in_changes_between_members_as_percent_of_their_mean_size": 14.3}, "PBEsol against r²SCAN+rVV10": {"on_each_member's_sign": {"agree": 3, "disagree": 0}, "on_each_pair's_order": {"agree": 3, "disagree": 0}, "mean_difference": 0.8, "mean_absolute_difference_as_percent_of_the_mean_size": 11.0, "mean_absolute_difference_in_changes_between_members_as_percent_of_their_mean_size": 5.7}, "LDA against r²SCAN+rVV10": {"on_each_member's_sign": {"agree": 3, "disagree": 0}, "on_each_pair's_order": {"agree": 3, "disagree": 0}, "mean_difference": 1.4, "mean_absolute_difference_as_percent_of_the_mean_size": 19.2, "mean_absolute_difference_in_changes_between_members_as_percent_of_their_mean_size": 22.9}, "HSE06 against r²SCAN+rVV10": {"on_each_member's_sign": {"agree": 3, "disagree": 0}, "on_each_pair's_order": {"agree": 3, "disagree": 0}, "mean_difference": 0.333, "mean_absolute_difference_as_percent_of_the_mean_size": 4.6, "mean_absolute_difference_in_changes_between_members_as_percent_of_their_mean_size": 2.9}}}, {"quantity": "the wurtzite phase's C33, in GPa", "methods_and_checks": ["DFT, for one domain at 0 K, from structures that the learned potential PET-MAD proposed. Each functional has its own relaxations. Against measurements, the stiffness of stress-free cells in r²SCAN+rVV10 had errors of −16 to +14% (19 values) in AlN and its alloys."], "members": [{"member": "n = 0 (Al48N48)", "r²SCAN+rVV10": 384.0, "r²SCAN": 384.0, "PBEsol": 354.0, "LDA": 371.0, "HSE06": 381.0}, {"member": "n = 6 (Al36Mg6Zr6N48)", "r²SCAN+rVV10": 317.0, "r²SCAN": 316.0, "PBEsol": 291.0, "LDA": 305.0, "HSE06": 313.0}, {"member": "n = 12 (Al24Mg12Zr12N48)", "r²SCAN+rVV10": 235.0, "r²SCAN": 236.0, "PBEsol": 215.0, "LDA": 222.0, "HSE06": 231.0}], "agreement": {"margin": 1.5, "all methods": {"on_each_member's_sign": {"agree": 3, "disagree": 0}, "on_each_pair's_order": {"agree": 3, "disagree": 0}}, "r²SCAN against r²SCAN+rVV10": {"on_each_member's_sign": {"agree": 3, "disagree": 0}, "on_each_pair's_order": {"agree": 3, "disagree": 0}, "mean_difference": 0.0, "mean_absolute_difference_as_percent_of_the_mean_size": 0.2, "mean_absolute_difference_in_changes_between_members_as_percent_of_their_mean_size": 1.3}, "PBEsol against r²SCAN+rVV10": {"on_each_member's_sign": {"agree": 3, "disagree": 0}, "on_each_pair's_order": {"agree": 3, "disagree": 0}, "mean_difference": -25.3, "mean_absolute_difference_as_percent_of_the_mean_size": 8.1, "mean_absolute_difference_in_changes_between_members_as_percent_of_their_mean_size": 6.7}, "LDA against r²SCAN+rVV10": {"on_each_member's_sign": {"agree": 3, "disagree": 0}, "on_each_pair's_order": {"agree": 3, "disagree": 0}, "mean_difference": -12.7, "mean_absolute_difference_as_percent_of_the_mean_size": 4.1, "mean_absolute_difference_in_changes_between_members_as_percent_of_their_mean_size": 0.7}, "HSE06 against r²SCAN+rVV10": {"on_each_member's_sign": {"agree": 3, "disagree": 0}, "on_each_pair's_order": {"agree": 3, "disagree": 0}, "mean_difference": -3.67, "mean_absolute_difference_as_percent_of_the_mean_size": 1.2, "mean_absolute_difference_in_changes_between_members_as_percent_of_their_mean_size": 0.7}}}]}